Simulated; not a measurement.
{"formula": "C16H16CdN6O8", "space_group": "P-1", "property": "point defect", "of": {"defect": "C vacancy", "site_is_one_of": [["C", "2i", 0.0873, 0.6775, 0.7682], ["C", "2i", 0.1607, 0.4947, 0.7148], ["C", "2i", 0.2473, 0.5431, 0.9877], ["C", "2i", 0.281, 0.3303, 0.8052], ["C", "2i", 0.3243, 0.3564, 0.9441], ["C", "2i", 0.3537, 0.1215, 0.7753], ["C", "2i", 0.4598, 0.8347, 0.4795], ["C", "2i", 0.4625, 0.1524, 0.3756]]}, "method": {"name": "r²SCAN+rVV10 supercell at one k-point, searched from several starting structures in PBEsol, corrected for its size, and set against HSE06's band edges", "program": "VASP 6.6.1, with our DFT code for the band edges and the permittivity, and pydefect 0.10.1 for the correction"}, "notes": ["Only the nearest neighbours are listed, so longer bonds may be left out.", "The remaining notes are on the crystal's structure and ground state.", "The gap in r²SCAN+rVV10 is typically 20 to 30% too narrow, by our tests."], "caution": "Some of these results are doubtful; see the notes after them.", "structure": {"cell": {"a": 7.107, "b": 7.577, "c": 8.949, "alpha": 80.71, "beta": 80.33, "gamma": 64.88}, "sites": [["Cd", "1a", 0, 0, 0], ["C", "2i", 0.0873, 0.6775, 0.7682], ["C", "2i", 0.1607, 0.4947, 0.7148], ["C", "2i", 0.2473, 0.5431, 0.9877], ["C", "2i", 0.281, 0.3303, 0.8052], ["C", "2i", 0.3243, 0.3564, 0.9441], ["C", "2i", 0.3537, 0.1215, 0.7753], ["C", "2i", 0.4598, 0.8347, 0.4795], ["C", "2i", 0.4625, 0.1524, 0.3756], ["O", "2i", 0.0204, 0.1733, 0.6005], ["O", "2i", 0.1983, 0.8523, 0.2036], ["O", "2i", 0.2729, 0.5787, 0.349], ["O", "2i", 0.3076, 0.0112, 0.8806], ["N", "2i", 0.1282, 0.7018, 0.9023], ["N", "2i", 0.1487, 0.7508, 0.3195], ["N", "2i", 0.4712, 0.0529, 0.648], ["H", "2i", 0.0069, 0.1903, 0.2983], ["H", "2i", 0.1215, 0.4843, 0.6057], ["H", "2i", 0.2818, 0.5677, 0.0938], ["H", "2i", 0.2889, 0.8986, 0.4939], ["H", "2i", 0.2918, 0.2234, 0.3859], ["H", "2i", 0.4195, 0.2319, 0.0163], ["H", "2i", 0.4742, 0.7762, 0.7218], ["H", "2i", 0.483, 0.3173, 0.5425]], "relaxed_in": "r²SCAN+rVV10", "starting_structure": "a measured one from the Crystallography Open Database"}, "values": {"stable_charges": null, "transition_levels": null, "formation_energy_with_fermi_level_at_valence_band_top_eV": null, "formation_energy_with_fermi_level_in_mid_gap_eV": null}, "ground_state": {"method": "r²SCAN+rVV10", "program": "our DFT code", "energy_above_hull_meV_per_atom": 371, "magnetic_order": "none"}, "notes_on_the_results": {"notes": ["Charges from +2 to −2 were calculated, in a supercell of 141 atoms whose images lie 10.8 Å apart. There, at one mean-value k-point, away from Γ, VASP relaxed 19 defect structures with PBEsol, and then, with r²SCAN+rVV10, the best at each charge that the defect held. A relaxation stops, often at its first step in the second functional, once it is predicted to gain under 4 meV more in the first or 8 meV in the second, and that gain is counted. One that runs out of steps may have up to 50 meV left. The size correction (after Kumagai and Oba) uses a static permittivity of 3.4 to 4.9 by axis. Of the eight sites that C has, only three were calculated.", "The band edges are HSE06's, by our DFT code, 4.3 eV apart. Aligned by the mean electrostatic potential, HSE06's valence-band top lies 0.68 eV below r²SCAN+rVV10's, and its conduction-band bottom 0.43 eV above r²SCAN+rVV10's, whose gap is 3.19 eV with the supercell's settings. Unless it is said below, a deep level stays put while those edges move, so its depth changes by that edge's shift.", "The defect's levels aren't settled, since at a charge of +2 and 0 a run didn't finish or didn't settle.", "The study goes on without counting those runs of the defect, so none of the numbers below is settled. That leaves no calculated state at a charge of +2, though one there may be stable. It may lie far lower, so any formation energy below may be far too high, and any charge beyond those that were calculated is a guess. The states that are counted give no level in the gap.", "At a charge of 0, one H atom nearby moves 2.3 Å, into the empty site, and then has 1 C at 1.12 Å, while one other H atom moves 1.4 Å towards the site, and 3 atoms have between them formed 2 C–C bonds of 1.49 to 1.54 Å.", "Formation energy, not settled: 1.64 eV with the Fermi level in mid-gap (1.64 eV at the valence-band top and 1.64 eV at the conduction-band bottom), with a chemical potential, counted from the element at 0 K, of 0.00 eV for C, in equilibrium with elemental C and solid C₃H₆N₆. By these energies the crystal can't form from H₂, N₂ and O₂ at 1000 K and 1 bar (−0.71 eV for H, −1.03 eV for N and −1.10 eV for O), so, of the growths that its competing phases allow, the one that needs the least of those gases is taken, whether or not it is the best. These energies put the crystal 371 meV per atom above its competing phases of other formulas, so it is taken as level with them, which narrows the chemical potentials' range or fixes them.", "At a charge of +2 and 0 at least one starting structure didn't settle, or rearranged the whole cell, and is left out. It didn't settle on every site, so a lower one may have been missed."], "on_the_method": {"known_error": "This sort of defect wasn't checked systematically, but donors' levels deeper than 0.1 eV were 0.4 eV from measured ones on average, and anion vacancies' 0.6 eV; formation energies were 0.5 eV off for Schottky and Frenkel pairs, nearly all in halides, and a like calculation of neutral oxygen vacancies was 0.8 eV off."}}, "run_times": {"this_property": ["Our DFT code, r²SCAN single point, 2 runs (47 atoms): 7 s (24 k-points) and 18 s (100 k-points) on 16 vCPUs (AMD EPYC).", "Our DFT code, r²SCAN single point with band energies, 2 runs (47 atoms, 24 k-points): 14 s (bands at 45 k-points) and 25 s (bands at 91 k-points) on 16 vCPUs (AMD EPYC).", "Our DFT code, HSE06 single point with band energies (47 atoms, 18 k-points, bands at 2 k-points): 3.6 min on 16 vCPUs (Intel Xeon).", "Our DFT code, r²SCAN single point with band energies (47 atoms, 48 k-points, bands at 4 k-points): 14 s on 16 vCPUs (Intel Xeon).", "Our DFT code, r²SCAN DFPT Γ-point phonons, permittivity and Born charges with their ground state (47 atoms, 24 k-points, further k-points of its own for the field's response): 3.1 min on 16 vCPUs (Intel Xeon).", "pydefect, finite-size charge corrections, 12 runs: 2 to 3 s each on 4 vCPUs (AMD EPYC), summing to 30 s.", "Its runs, timed or not, include those on the perfect crystal, and any on an element, but not those behind its hull of competing phases."]}}